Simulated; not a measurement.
{"formula": "Sc7SiS5", "space_group": "Cmcm", "property": "Bader charges", "method": {"name": "r²SCAN, with Bader's analysis of the density", "program": "our DFT code", "known_error": "In our tests on over 100 crystals, our DFT code's and VASP's mean charges of an element differed by 0.01 e in the median, and by about 0.3 e at most, in perchlorates, where our DFT code's match a calculation with all the electrons."}, "notes": ["Sites are numbered by element in the order of the structure's list, and are given only where an element's atoms differ by 0.05 e or more.", "A Bader charge is not an oxidation state: in a salt it's usually smaller, and in an alloy it also counts how the atoms share the space.", "Our own script averages the atoms' charges, and gives any maximum of the density on a bond between two like atoms of a non-metal or metalloid to those atoms.", "Electrons between the atoms, as in an electride, count as an atom's unless the density has a maximum there."], "structure": {"cell": {"a": 3.694, "b": 12.069, "c": 21.541}, "sites": [["Sc", "4c", 0, 0.4659, 0.25], ["Sc", "8f", 0, 0.0952, 0.6174], ["Sc", "8f", 0, 0.1854, 0.1787], ["Sc", "8f", 0, 0.3616, 0.5372], ["Si", "4c", 0, 0.8052, 0.25], ["S", "4a", 0, 0, 0], ["S", "8f", 0, 0.2752, 0.0725], ["S", "8f", 0, 0.4521, 0.6432]], "relaxed_in": "r²SCAN", "starting_structure": "a calculated one from the Alexandria database"}, "values": {"mean_charges_e": {"Sc": 1.51, "Si": -2.36, "S": -1.64}, "charges_of_unlike_sites_e": {"Sc1": 1.41, "Sc2": 1.58, "Sc3": 1.33, "Sc4": 1.66, "S1": -1.52, "S2": -1.65, "S3": -1.68}, "mean_basin_volumes_Å3": {"Sc": 11.9, "Si": 33.2, "S": 24.7}}, "ground_state": {"method": "r²SCAN", "program": "our DFT code", "energy_above_hull_meV_per_atom": 15, "magnetic_order": "none"}, "run_times": {"this_property": ["Our DFT code, r²SCAN single point with Bader charges (26 atoms, 216 k-points): 35 s on 16 vCPUs (AMD EPYC)."]}}